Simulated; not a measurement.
{"formula": "Ca5Bi3F", "space_group": "I4/mcm", "property": "point defect", "of": {"defect": "interstitial F"}, "method": {"name": "r²SCAN+rVV10 supercell at one k-point, searched from several starting structures in PBEsol, corrected for its size, and set against HSE06's band edges", "program": "VASP 6.6.1, with our DFT code for the band edges and the permittivity, and pydefect 0.10.1 for the correction"}, "notes": ["Charges from +1 to −1 were calculated, in a supercell of 72 atoms whose images lie 12.2 Å apart. There, at one mean-value k-point, away from Γ, VASP relaxed nine defect structures with PBEsol, and then, with r²SCAN+rVV10, the best at each charge that the defect held. A relaxation stops, often at its first step in the second functional, once it is predicted to gain under 4 meV more in the first or 8 meV in the second, and that gain is counted. One that runs out of steps may have up to 50 meV left. The size correction (after Kumagai and Oba) uses a static permittivity of 18 to 25 by axis, from our DFT code's perturbation theory with r²SCAN. That functional gives this crystal a direct gap of only 0.48 eV, so the permittivity is a rough one, from a coarse k-mesh that avoids the points of high symmetry.", "F₂ is taken as no richer than at 1000 K and 1 bar, and all else is at 0 K.", "Only its likeliest places were calculated, so a lower one may have been missed. Only the nearest neighbours are listed, so longer bonds may be left out.", "The remaining notes are on the crystal's structure and ground state.", "Without spin–orbit coupling, the gap in r²SCAN+rVV10 of a compound of Pb, Bi or Po can be far wider than the real one, as it is in PbTe and Bi₂Te₃.", "With spin–orbit coupling a gap in r²SCAN+rVV10 is usually too narrow, so it needn't be nearer the real one than the gap without."], "caution": "Some of these results are doubtful; see the notes after them.", "structure": {"cell": {"a": 8.601, "c": 13.937}, "sites": [["Ca", "4c", 0, 0, 0], ["Ca", "16l", 0.1466, 0.6466, 0.1421], ["Bi", "4a", 0, 0, 0.25], ["Bi", "8h", 0.3429, 0.8429, 0], ["F", "4b", 0, 0.5, 0.25]], "relaxed_in": "r²SCAN+rVV10", "starting_structure": "a guess, made by putting other elements into another crystal's structure, and relaxing or resizing it with learned potentials"}, "values": {"host_band_gap_eV": 0.42, "stable_charges": [0, -1], "transition_levels": [{"charges": "0/-1", "above_valence_band_eV": 0.01, "below_conduction_band_eV": 0.42, "kind": "shallow acceptor"}], "formation_energy_with_fermi_level_at_valence_band_top_eV": {"0": 0.68, "-1": 0.68}, "formation_energy_with_fermi_level_in_mid_gap_eV": 0.47, "growth_for_these_energies": {"favours_the_defect": "most", "chemical_potentials_from_elements_at_0_K_eV": {"F": -5.7}, "in_equilibrium_with": ["solid Ca₅Bi₄ from our own calculations", "solid Ca₂BiF₂ from Alexandria"]}, "opposite_growth": {"chemical_potentials_from_elements_at_0_K_eV": {"F": -6.18}, "in_equilibrium_with": ["solid Ca₅Bi₃ from the Materials Project"], "adds_to_formation_energy_eV": 0.48}}, "ground_state": {"method": "r²SCAN+rVV10", "program": "our DFT code", "energy_above_hull_meV_per_atom": 0, "magnetic_order": "none"}, "notes_on_the_results": {"notes": ["Aligned by the mean electrostatic potential, HSE06's valence-band top lies 0.10 eV below r²SCAN+rVV10's, and its conduction-band bottom 0.09 eV below r²SCAN+rVV10's, whose gap is 0.41 eV with the supercell's settings. Spin–orbit coupling is left out, and may narrow that gap by up to about 1 eV. Unless it is said below, a deep level stays put while those edges move, so its depth changes by that edge's shift.", "The level (0/−1) is shallow: no deeper state of its hole was found by a search that began in PBEsol, and a hydrogen-like model with a calculated band mass of 0.29 free-electron masses binds it by under 0.01 eV.", "At a charge of −1, it has 3 Ca at 2.16 to 2.34 Å and 1 F at 2.52 Å.", "From its element at 0 K, whatever else that would form, it costs 5.70 eV less.", "With the Fermi level at the valence-band top, the formation energy is 1.91 eV at a charge of +1. By these runs that charge is never stable, and in a larger cell the defect may not keep it."], "on_the_method": {"known_error": "This sort of defect wasn't checked systematically, but donors' levels deeper than 0.1 eV were 0.4 eV from measured ones on average, and anion vacancies' 0.6 eV; formation energies were 0.5 eV off for Schottky and Frenkel pairs, nearly all in halides, and a like calculation of neutral oxygen vacancies was 0.8 eV off."}}, "run_times": {"this_property": ["Our DFT code, r²SCAN single point, 2 runs (18 atoms): 12 s (16 k-points) and 19 s (75 k-points) on 4 vCPUs (AMD EPYC).", "Our DFT code, r²SCAN single point with band energies (18 atoms, 75 k-points, bands at 49 k-points): 19 s on 16 vCPUs (AMD EPYC).", "Our DFT code, r²SCAN single point with band energies (18 atoms, 75 k-points, bands at 3 k-points): 18 s on 4 vCPUs (AMD EPYC).", "Our DFT code, HSE06 single point with band energies (18 atoms, 32 k-points, bands at 1 k-point): 2.6 min on 16 vCPUs (AMD EPYC).", "Our DFT code, r²SCAN single point with band energies (18 atoms, 75 k-points, bands at 4 k-points): 16 s on 4 vCPUs (AMD EPYC).", "Our DFT code, r²SCAN DFPT permittivity and Born charges with their ground state (18 atoms, 16 k-points): 2.9 min on 16 vCPUs (AMD EPYC).", "Our DFT code, r²SCAN DFPT Γ-point phonons with their ground state (18 atoms, 16 k-points): 18 min on 16 vCPUs (AMD EPYC).", "pydefect, finite-size charge corrections, 10 runs: 2 to 3 s each on 4 vCPUs, summing to 21 s.", "Its runs, timed or not, include those on the perfect crystal, and any on an element, but not those behind its hull of competing phases."]}}